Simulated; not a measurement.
{"formula": "Li2O", "space_group": "Fm-3m", "property": "relaxed structure and ground state", "method": {"name": "r²SCAN", "program": "ABINIT 10.8.3", "in_general": "The crystal is relaxed with density functional theory in ABINIT, a plane-wave PAW code, using r²SCAN, a meta-GGA functional, with spin. DFT starts from a learned potential's guess (PET-MAD or PET-OMat) where that lies near the starting structure, and from the starting structure too where the guess goes far. A few collinear magnetic orders are tried wherever a moment survives, and the relaxation keeps the starting symmetry unless such an order lowers it. All this is at 0 K, for perfectly ordered crystals, without zero-point energy, spin–orbit coupling, a Hubbard U or long-range dispersion forces. ABINIT's PAW files are the JTH set, which was made with PBE.", "caveats": ["With this program's PAW files, the formation energies of some oxides, nitrides and fluorides lay 0.04 to 0.07 eV per atom from another program's in tests."]}, "values": {"volume_Å3_per_atom": 8.03, "density_g_per_cm3": 2.06, "formation_energy_eV_per_atom": -1.974, "band_gap_eV": 5.74, "least_direct_gap_eV": 6.13, "magnetic_order": "none"}, "structure": {"cell": {"a": 4.584}, "sites": [["Li", "8c", 0.25, 0.25, 0.25], ["O", "4a", 0, 0, 0]], "relaxed_in": "r²SCAN", "starting_structure": "a measured one from the Crystallography Open Database", "before_relaxation": {"space_group": "Fm-3m", "cell": {"a": 4.614}, "sites": [["Li", "8c", 0.25, 0.25, 0.25], ["O", "4a", 0, 0, 0]]}}, "measured": ["Measured at an unlisted temperature: a = 4.614 Å (David et al., Journal of the American Chemical Society, 2007; COD 4121514). The relaxed volume is 1.9% smaller."], "notes_on_the_results": {"notes": ["Relaxed Li₂O: space group Fm-3m, 3 atoms in the primitive cell, 8.03 Å³ per atom, 2.06 g/cm³", "Neighbours: Li has 4 O at 1.98 Å [LiO₄ tetrahedron]. O has 8 Li at 1.98 Å [OLi₈ cube]. The shortest Li–Li distance is 2.29 Å.", "Formation energy: −1.974 eV per atom, from bcc Li (space group Im-3m) and O₂ molecules.", "Magnetism: no moments survive from a start with parallel spins.", "Band gap (r²SCAN): 5.74 eV, indirect, from Γ to X. The least direct gap is 6.13 eV, at Γ."]}, "run_times": {"this_calculation": ["ABINIT, r²SCAN single point, 2 runs (3 atoms): 18 s (9×9×9 k-mesh) and 20 s (6×6×6 k-mesh, spin-polarised, light settings) on 16 vCPUs (AMD EPYC).", "The learned potential PET-OMat, finite-difference Hessian to precondition DFT's relaxation (3 atoms): 9 s on 4 vCPUs (AMD EPYC).", "ABINIT, r²SCAN relaxation (3 atoms, 6×6×6 k-mesh, 2 steps): 23 s on 16 vCPUs (AMD EPYC).", "ABINIT, r²SCAN single point with band energies (3 atoms, 7×7×7 k-mesh, bands at 121 k-points): 28 s on 16 vCPUs (AMD EPYC).", "Together these used 24 vCPU-minutes."]}}